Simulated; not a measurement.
{"formula": "BiGeSbO6", "space_group": "P312", "property": "Bader charges", "method": {"name": "r²SCAN, with Bader's analysis of the density", "program": "our DFT code", "known_error": "In our tests on over 100 crystals, our DFT code's and VASP's mean charges of an element differed by 0.01 e in the median, and by about 0.3 e at most, in perchlorates, where our DFT code's match a calculation with all the electrons."}, "notes": ["A Bader charge is not an oxidation state: in a salt it's usually smaller, and in an alloy it also counts how the atoms share the space.", "Our own script averages the atoms' charges, and gives any maximum of the density on a bond between two like atoms of a non-metal or metalloid to those atoms.", "The values leave out spin–orbit coupling.", "The remaining notes are on the crystal's structure and ground state.", "With spin–orbit coupling a gap in r²SCAN is usually too narrow, so it needn't be nearer the real one than the gap without."], "values": {"mean_charges_e": {"Bi": 2.12, "Ge": 2.53, "Sb": 3.06, "O": -1.28}, "mean_basin_volumes_Å3": {"Bi": 17.9, "Ge": 6.1, "Sb": 9.0, "O": 13.6}}, "structure": {"cell": {"a": 5.139, "c": 5.016}, "sites": [["Bi", "1a", 0, 0, 0], ["Ge", "1d", "1/3", "2/3", 0.5], ["Sb", "1f", "2/3", "1/3", 0.5], ["O", "6l", 0.0118, 0.3778, 0.2868]], "relaxed_in": "r²SCAN", "starting_structure": "a calculated one, made by putting other elements into a structure from the Materials Project or the Crystallography Open Database and relaxing it with the learned potential PET-OMat"}, "ground_state": {"method": "r²SCAN", "program": "our DFT code", "energy_above_hull_meV_per_atom": 4, "magnetic_order": "none"}, "notes_on_the_results": {"notes": ["The remaining notes are on the crystal's structure and ground state.", "Without spin–orbit coupling, a wide gap in r²SCAN of an oxide of Bi is typically within about 10% of the measured edge of absorption."]}, "run_times": {"this_property": ["Our DFT code, r²SCAN single point with Bader charges (9 atoms, 8×8×8 k-mesh): 19 s on 4 vCPUs (AMD EPYC)."]}}